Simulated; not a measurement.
{"formula": "Pt6CuSb", "space_group": "P4/mmm", "property": "relaxed structure and formation energy", "method": {"name": "r²SCAN", "program": "our DFT code", "known_error": "On alloys and other crystals with few anions or none in our tests, it missed measured formation enthalpies by 0.05 eV per atom and volumes by 1.5% on average. Its competing phases and elements may have used any of our builds. Put on one zero, their energies agreed within 0.13 meV per atom in nine of ten, but about one magnetic run in fifty ended in another state."}, "notes": ["A learned potential took the relaxation's first steps, and DFT finished it. No distortion of lower symmetry was looked for, except any that an order of spins or orbitals brings, so the crystal may be unstable against one.", "The values with spin–orbit coupling rest on a further run, with no atom moved. All the others leave it out. In our tests on six compounds, our DFT code and VASP differed by 0.01 eV per atom on average in the coupling's effect on the formation energy.", "The hull is built from a list of measured and predicted phases of these elements, in the same method. Most of those were relaxed by a learned potential and then loosely by DFT, which in a few left the potential's cell as it was.", "In our tests the cohesive energies of 22 transition metals missed by 0.4 eV per atom on average, and a compound carries its elements' errors in proportion.", "The states at the Fermi level are averaged over about 0.1 eV.", "A label such as Pt1 counts that element's sites, in the structure's order.", "The formation energy is relative to fcc Pt, fcc Cu and rhombohedral Sb.", "Our list of phases has no other structure of this formula, so none was compared."], "values": {"formation_energy_eV_per_atom": -0.163, "energy_above_hull_meV_per_atom": 41, "cohesive_energy_eV_per_atom": 5.23, "band_gap_eV": 0.0, "states_at_fermi_level_per_eV_per_atom": 0.77, "unenhanced_sommerfeld_coefficient_mJ_per_K2_per_mol_of_atoms": 1.81, "density_g_per_cm3": 18.16, "volume_Å3_per_atom": 15.5, "magnetic_order": "none", "formation_energy_with_spin_orbit_eV_per_atom": -0.134, "band_gap_with_spin_orbit_eV": 0.0, "states_at_fermi_level_with_spin_orbit_per_eV_per_atom": 0.73, "dimensions_of_bonding": 3, "is_polar": false, "nearest_neighbours_Å": {"Pt–Cu": 2.73, "Pt–Pt": 2.73, "Pt–Sb": 2.79}, "neighbours": {"Pt1": "8 Pt at 2.73 Å and 4 Cu at 2.79 Å [cuboctahedron]", "Pt2": "4 Sb at 2.79 Å and 8 Pt at 2.88 Å [cuboctahedron]", "Pt3": "8 Pt (2 at 2.73, 4 at 2.79 and 2 at 2.88 Å), 2 Cu at 2.73 Å and 2 Sb at 2.88 Å [cuboctahedron]", "Cu": "12 Pt (8 at 2.73 and 4 at 2.79 Å) [cuboctahedron]", "Sb": "12 Pt (4 at 2.79 and 8 at 2.88 Å) [cuboctahedron]"}, "shortest_distances_of_other_pairs_Å": {"Cu–Cu": 3.94, "Sb–Sb": 3.94, "Cu–Sb": 3.99}, "lowest_mixture_of_other_formulas": [{"formula": "Pt3Cu", "space_group": "Cmmm", "share_of_atoms": 0.438, "formation_energy_eV_per_atom": -0.141, "structure_is_from": "Alexandria"}, {"formula": "Pt5Sb2", "space_group": "Cmcm", "share_of_atoms": 0.438, "formation_energy_eV_per_atom": -0.302, "structure_is_by_analogy": true}, {"formula": "Pt7Cu", "space_group": "Fm-3m", "share_of_atoms": 0.125, "formation_energy_eV_per_atom": -0.082, "structure_is_from": "the Materials Project"}], "energy_above_that_mixture_meV_per_atom": 41}, "structure": {"cell": {"a": 3.942, "c": 7.978}, "sites": [["Pt", "1a", 0, 0, 0], ["Pt", "1b", 0, 0, 0.5], ["Pt", "4i", 0, 0.5, 0.2373], ["Cu", "1c", 0.5, 0.5, 0], ["Sb", "1d", 0.5, 0.5, 0.5]], "relaxed_in": "r²SCAN", "before_relaxation": {"source": "a calculated one from the Alexandria database", "space_group": "P4/mmm", "cell": {"a": 3.987, "c": 8.026}, "sites": [["Pt", "1a", 0, 0, 0], ["Pt", "1b", 0, 0, 0.5], ["Pt", "4i", 0, 0.5, 0.2375], ["Cu", "1c", 0.5, 0.5, 0], ["Sb", "1d", 0.5, 0.5, 0.5]]}}, "notes_on_the_results": {"notes": ["The relaxed crystal is itself among the listed phases, one from Alexandria.", "No lower state came from starting with parallel or opposed spins."]}, "run_times": {"relaxation_and_ground_state": ["The learned potential PET-MAD, first guess at the structure, which DFT may not use (8 atoms): 15 s on 4 vCPUs (AMD EPYC).", "Our DFT code, r²SCAN single point, 10 runs: from 8 s (8 atoms, 64 k-points, spin-polarised) to 33 s (16 atoms, 150 k-points, spin-polarised, light settings) on 4 vCPUs, summing to 3.1 min.", "Our DFT code, r²SCAN single point, 2 runs (16 atoms, spin-polarised, light settings): 12 s (196 k-points) and 14 s (150 k-points) on 16 vCPUs (AMD EPYC).", "Our DFT code, r²SCAN relaxation (8 atoms, 294 k-points, 5 steps): 23 s on 4 vCPUs (Intel Xeon).", "Our DFT code, r²SCAN single point with band energies (8 atoms, 384 k-points, bands at 178 k-points): 42 s on 4 vCPUs (Intel Xeon).", "Our DFT code, r²SCAN single point with density of states (8 atoms, 144 k-points, 1,152-point k-mesh for the density of states): 18 s on 4 vCPUs (Intel Xeon).", "Our DFT code, r²SCAN+SOC single point with density of states (8 atoms, 144 k-points, 1,152-point k-mesh for the density of states): 15 s on 16 vCPUs (AMD EPYC).", "Together these used 30 vCPU-minutes."]}}